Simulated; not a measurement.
{"formula": "Cm2Br5", "space_group": "P2_1/m", "property": "electric field gradients and quadrupole couplings", "method": {"name": "r²SCAN+rVV10", "program": "dft", "known_error": "In our tests on 74 crystals, none a known magnet or with a U, 83 quadrupole couplings lay typically 10% from the measured ones, but small ones can be far off, and in four salts with nearly degenerate d orbitals Fe's Mössbauer splittings were mostly 1.6 to 3 times too large."}, "notes": ["The gradients are for atoms at rest. Vzz is the tensor's principal value of largest size. A coupling is the size of eQVzz/h, for the isotope's tabulated quadrupole moment Q (Stone, IAEA, INDC(NDS)-0833, 2021). A site's number counts its element's sites in the structure's order.", "Spin–orbit coupling is left out, which can move the gradients at and beside Cm. In our tests it moved some heavy elements' by next to nothing, and Bi's in Bi₂Se₃ by over half.", "The gradients are those of the magnetic state, whose order, uneven filling of the orbitals or slight distortion can give a site a gradient or an asymmetry that the structure's symmetry forbids. Where it makes a site's atoms differ, the largest is given. An NQR line leaves out the hyperfine field of that order, which would split it.", "The remaining notes are on the crystal's structure and ground state.", "Nearly all the compounds of Cm from which the hull is built are copies of like elements' compounds, so a missing competing phase is likelier than usual.", "A non-collinear magnetic order, of which none was calculated, may be lower.", "The ground state's band edges weren't searched for again with spin–orbit coupling, so its gap with that may be too wide. The ground state's two gaps alone don't show whether spin–orbit coupling has inverted the bands.", "With spin–orbit coupling a gap in r²SCAN+rVV10 is usually too narrow, unless the bands are inverted, so it needn't be nearer the real one than the gap without.", "r²SCAN+rVV10 can choose the wrong magnetic order, or give one to a crystal that really has none."], "caution": "Some of these results are doubtful; see the notes after them.", "structure": {"cell": {"a": 7.867, "b": 4.051, "c": 13.161, "beta": 89.96}, "sites": [["Cm", "2e", 0.0799, 0.25, 0.3409], ["Cm", "2e", 0.59, 0.25, 0.8415], ["Br", "2e", 0.145, 0.25, 0.1169], ["Br", "2e", 0.1596, 0.25, 0.7258], ["Br", "2e", 0.4545, 0.25, 0.3197], ["Br", "2e", 0.6444, 0.25, 0.0727], ["Br", "2e", 0.8084, 0.25, 0.5089]], "relaxed_in": "r²SCAN+rVV10", "starting_structure": "a guess, made by putting other elements into another crystal's structure, with its cell estimated from like compounds, by learned potentials and a fit to DFT's volumes"}, "values": {"sites": {"Cm1": {"Vzz_1e21_V_per_m2": null}, "Cm2": {"Vzz_1e21_V_per_m2": null}, "Br1": {"Vzz_1e21_V_per_m2": -2.68, "asymmetry": 0.07, "Vzz_axis": "at 84° to its shortest bond (to Cm)", "isotope": "79Br", "quadrupole_coupling_size_MHz": 20.0, "highest_NQR_line_MHz": 10.0}, "Br2": {"Vzz_1e21_V_per_m2": -15.3, "asymmetry": 0.43, "Vzz_axis": "at 89° to its shortest bond (to Cm)", "isotope": "79Br", "quadrupole_coupling_size_MHz": 114, "highest_NQR_line_MHz": 58.8}, "Br3": {"Vzz_1e21_V_per_m2": -2.58, "asymmetry": 0.43, "Vzz_axis": "at 75° to its shortest bond (to Cm)", "isotope": "79Br", "quadrupole_coupling_size_MHz": 19.2, "highest_NQR_line_MHz": 9.92}, "Br4": {"Vzz_1e21_V_per_m2": 7.09, "asymmetry": 0.89, "Vzz_axis": "at 48° to its shortest bond (to Cm)", "isotope": "79Br", "quadrupole_coupling_size_MHz": 52.9, "highest_NQR_line_MHz": 29.7}, "Br5": {"Vzz_1e21_V_per_m2": -6.9, "asymmetry": 0.91, "Vzz_axis": "along a", "isotope": "79Br", "quadrupole_coupling_size_MHz": 51.5, "highest_NQR_line_MHz": 29.1}}}, "ground_state": {"method": "r²SCAN+rVV10", "program": "dft", "energy_above_hull_meV_per_atom": 0, "magnetic_order": "antiferromagnetic"}, "notes_on_the_results": {"notes": ["In 10²¹ V/m², Vzz comes out as +9.72 (asymmetry 0.62) at Cm1 and +16.3 (asymmetry 0.45) at Cm2. That isn't given as a value, since the f shell may be partly filled, and this calculation can't be relied on for which of its orbitals are filled.", "By Löwdin's projections, Br2's p orbital along the axis of Vzz holds 1.88 electrons, and the two across it 1.74 each on average; Br4's p orbital along the axis of Vzz holds 1.73 electrons, and the two across it 1.79 each on average; Br5's p orbital along the axis of Vzz holds 1.82 electrons, and the two across it 1.75 each on average. These counts move charge from anions to cations, so they compare only between sites with like neighbours, and to about 0.03 electron. In our tests an imbalance of under 0.2 electron followed the gradient poorly.", "Where the asymmetry is near 1, Vzz's sign and axis say little.", "The remaining notes are on the crystal's structure and ground state.", "In r²SCAN+rVV10, a gap as narrow as this crystal's is often half the real one, or less."]}, "run_times": {"this_property": ["r²SCAN+rVV10 single point with electric field gradients (28 atoms, 48 k-points, spin-polarised): 2.5 min on 16 vCPUs (Intel Xeon).", "r²SCAN+rVV10 single point (28 atoms, 48 k-points, spin-polarised): 1.7 min on 16 vCPUs (Intel Xeon).", "Together these used 67 vCPU-minutes."]}}